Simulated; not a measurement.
{"formula": "FeZn6", "space_group": "Fm-3m", "property": "magnetic moments under pressure", "method": {"name": "r²SCAN, from cells of slightly less and more volume with the shape and atoms relaxed, at 0 K", "program": "dft", "known_error": "In our tests of r²SCAN on three strongly magnetic metals, the net moment's fall with pressure was within 12% of the measured one in two of them, but three times too small in YFe₂, and in 29 crystals whose d ln m/d ln V was 1 or more, another meta-GGA found no magnetic order in half, and typically differed by a factor of two in the rest."}, "notes": ["The remaining notes are on the crystal's structure and ground state.", "r²SCAN puts the magnetic metals Cr, Fe and Co too low in energy beside many of their compounds, so one that has been made can seem unstable, most of all where that element is among its competing phases.", "r²SCAN can give a metal moments that are too large, or that the real one lacks, and can choose the wrong order."], "caution": "The crystal's structure or ground state is in some doubt; see the notes after the results.", "structure": {"cell": {"a": 7.404}, "sites": [["Fe", "4a", 0, 0, 0], ["Zn", "24d", 0, 0.25, 0.25]], "relaxed_in": "r²SCAN", "starting_structure": "a calculated one, made by putting other elements into a structure from the Materials Project or the Crystallography Open Database and relaxing it with the learned potential PET-OMat"}, "values": {"log_moment_slope_with_log_volume": 1.47, "hydrostatic_bulk_modulus_GPa": 94.6}, "ground_state": {"method": "r²SCAN", "program": "dft", "energy_above_hull_meV_per_atom": 31, "magnetic_order": "antiferromagnetic"}, "notes_on_the_results": {"notes": ["With 2% less and more volume (steps of 0.02 in ln V), and the shape and atoms relaxed, in the same magnetic order, the pressure changes by +1.99 and −1.80 GPa, which is a bulk modulus of 94.6 GPa.", "The integral of the spin density's size, which is 0.43 μB per atom, changes by −3.00% when squeezed and by +2.87% when stretched, so d ln m/d ln V is 1.47.", "The remaining notes are on the crystal's structure and ground state.", "A non-collinear magnetic order, of which none was calculated, is likely to be lower.", "In its magnetic order, a distortion strains the crystal by up to 0.2% and shifts atoms by up to 0.02 Å, which is averaged out in the structure that is given."]}, "run_times": {"this_property": ["r²SCAN relaxation in a fixed cell, 5 runs (28 atoms, 256 k-points, spin-polarised): from 39 s to 63 s (both of those: 2 steps) on 16 vCPUs (AMD EPYC), summing to 4.0 min."]}}